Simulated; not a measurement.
{"formula": "SrReN3", "space_group": "C2/c", "property": "orbital make-up of the electronic states", "method": {"name": "r²SCAN, with Löwdin's projections of the states", "program": "our DFT code", "known_error": "In our tests on 61 crystals, our DFT code and VASP agreed within 0.05 eV on a centre and 1 point on a share nine times in ten, but another choice of orbitals often changes a share by 10 to 60% of itself, and typically moves a centre by 0.1 eV, or by 0.3 for an early metal's d and 0.7 for a metal's p."}, "notes": ["Our DFT code projects the states on free atoms' orbitals, made orthogonal by Löwdin's method, and our own script averages over energy, so counts and shares are approximate.", "A shell's centre is the mean energy of the middle 80% of its filled states, over all its element's atoms, and its marks are the means around their 10% and 90% points. Its count includes its share of the bonds, so a formally empty shell has one too.", "What a shell has below the lowest energy that is counted, as in the 2s bands of N, O and F, is left out, so its count can be short.", "Energies are from the valence-band top, and states are counted down to −12 eV. A shell may have gaps between its marks, so its centre is a mean and needn't be a level. Weight in a distant band can pull a mark far out, and the centre too.", "The shares of the highest filled and the lowest empty state are means over any states that are degenerate with them. Those within 0.3 eV can differ, since a flatter band nearby can outweigh that state.", "The rest of the states lies in shells that aren't named, such as most elements' outer s, or in no orbital, as between the atoms. Most metals' empty p shells aren't projected on, so their neighbours' counts and shares take in part of that weight.", "The empty d shell of Sr is projected on for the shares, and not for the counts.", "The d shell of Sr is wide enough to take in part of the neighbours' states, so its weight in the filled states can be too high.", "These states are calculated without spin–orbit coupling, which would split Re 5d.", "The remaining notes are on the crystal's structure and ground state.", "The gap in r²SCAN is typically 20 to 30% too narrow, by our tests."], "structure": {"cell": {"a": 10.963, "b": 10.417, "c": 6.166, "beta": 106.34}, "sites": [["Sr", "4e", 0, 0.0921, 0.25], ["Sr", "4e", 0, 0.6829, 0.25], ["Re", "8f", 0.2103, 0.4136, 0.2527], ["N", "8f", 0.1242, 0.1085, 0.6663], ["N", "8f", 0.1372, 0.2679, 0.1664], ["N", "8f", 0.1547, 0.48, 0.4964]], "relaxed_in": "r²SCAN", "starting_structure": "a calculated one from the Materials Project"}, "values": {"filled_shells": {"Re 5d": {"electrons_per_atom": 4.3, "centre_eV": -4.05, "lower_mark_eV": -5.4, "upper_mark_eV": -2.5}, "N 2p": {"electrons_per_atom": 4.1, "centre_eV": -2.21, "lower_mark_eV": -4.9, "upper_mark_eV": -0.2}}, "shares_within_0.3_eV_of_the_valence_band_top_percent": {"N 2p": 92, "Sr 4d": 4, "Re 5d": 1, "the rest": 3}, "shares_within_0.3_eV_of_the_conduction_band_bottom_percent": {"Re 5d": 46, "N 2p": 42, "Sr 4d": 6, "the rest": 6}, "shares_of_the_highest_filled_state_percent": {"N 2p": 94, "Sr 4d": 3, "the rest": 3}, "shares_of_the_lowest_empty_state_percent": {"Re 5d": 46, "N 2p": 39, "Sr 4d": 7, "the rest": 8}}, "ground_state": {"method": "r²SCAN", "program": "our DFT code", "energy_above_hull_meV_per_atom": 0, "magnetic_order": "none"}, "run_times": {"this_property": ["Our DFT code, r²SCAN single point with density of states, 2 runs (20 atoms, 80 k-points, 640-point k-mesh for the density of states): 56 to 82 s each on 16 vCPUs (Intel Xeon).", "Of these, the runs added for the analysis of the shells (methods run: r²SCAN) used 15 vCPU-minutes.", "Of these, the runs added for the analysis of the band edges (methods run: r²SCAN) used 22 vCPU-minutes.", "A calculation may also rest on runs that weren't added for it."]}}